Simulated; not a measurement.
{"formula": "Gd3MgAlS7", "space_group": "P6_3", "property": "refractive index and optical absorption", "method": {"name": "r²SCAN by independent particles, moved to HSE06's gap, without excitons, local fields, phonons or spin–orbit coupling", "program": "dft", "known_error": "We have no test on magnets, and in our tests on 54 other crystals with direct gaps over 1.2 eV, it missed the refractive index measured below the gap by 3% on average."}, "notes": ["In a magnet one shift for all transitions is crude, and those within an ion's own shell, which colour many such crystals, are missing. r²SCAN misplaces the f levels of Gd, so the transitions from or to them are unreliable.", "The onsets share the error of HSE06's gap. In our tests on 150 semiconductors to which it gave 1 to 4 eV, HSE06 missed the measured gap by 0.3 eV on average, and was up to about 1 eV too narrow in ionic ones.", "The remaining notes are on the crystal's structure and ground state.", "The gap in r²SCAN is typically 20 to 30% too narrow, by our tests.", "r²SCAN can choose the wrong magnetic order, or give one to a crystal that really has none."], "caution": "The crystal's structure or ground state is in some doubt; see the notes after the results.", "structure": {"cell": {"a": 9.78, "c": 6.171}, "sites": [["Gd", "6c", 0.1512, 0.38, 0], ["Mg", "2a", 0, 0, 0.3244], ["Al", "2b", "1/3", "2/3", 0.4231], ["S", "2b", "1/3", "2/3", 0.7852], ["S", "6c", 0.0946, 0.5734, 0.2696], ["S", "6c", 0.1024, 0.2413, 0.5843]], "relaxed_in": "r²SCAN", "starting_structure": "a calculated one from the Materials Project"}, "values": {"refractive_index_at_long_wavelengths": 2.38, "electronic_permittivity": 5.66, "refractive_index_at_589_nm": 2.47, "refractive_index_at_589_nm_by_polarisation": {"across c": 2.48, "along c": 2.47}, "birefringence_at_long_wavelengths": 0.008, "birefringence_at_589_nm": 0.008, "abbe_number": 20, "onset_of_direct_absorption_at_1_per_μm_eV": 3.91, "onset_above_band_gap_eV": 0.47, "onset_of_direct_absorption_at_10_per_μm_eV": 4.2, "direct_absorption_at_589_nm_per_μm": 0, "efficiency_of_an_ideal_solar_cell_0.5_μm_thick_by_direct_absorption_percent": 0.1}, "ground_state": {"method": "r²SCAN", "program": "dft", "energy_above_hull_meV_per_atom": 10, "magnetic_order": "antiferromagnetic", "kind_of_order_is_decided_in_this_method": false}, "notes_on_the_results": {"notes": ["Every transition is moved up by 1.20 eV, which makes the least direct gap 3.82 eV, as in HSE06. The band gap in HSE06 is 3.44 eV, and without phonons nothing is absorbed between the two.", "The transition across r²SCAN's least direct gap, at Γ, is weak: its Kane energy 2|p|²/m is 0.23 eV, as a mean over polarisations (0.24 across c and 0.20 along c). Several states lie at each end, and the Kane energy is summed over those at one end. The first transition at that point whose mean Kane energy is 1 eV or more lies 1.45 eV higher.", "The polarisations' onsets lie close together: their spread, from where one reaches 1 per μm to where all do, is 0.03 eV.", "Up to 11 eV, the mean ε₂, smoothed, has a peak of 9.3 at 7.1 eV.", "The remaining notes are on the crystal's structure and ground state.", "The magnetic order is undecided, since the lowest states are too close to rank with confidence."]}, "run_times": {"this_property": ["HSE06 single point with band energies (24 atoms, 36 k-points, bands at 6 k-points, spin-polarised): 2.7 min on 32 vCPUs (AMD EPYC).", "r²SCAN single point with independent-particle optics, 2 runs (24 atoms, 96 k-points, spin-polarised): 4.8 min (1 k-point for the optics, 117 empty bands) and 2.4 h (169 empty bands) on 16 vCPUs (AMD EPYC).", "Together these used 41 vCPU-hours."]}}